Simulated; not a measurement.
{"formula": "Co4Ni7Cu", "space_group": "P-3m1", "property": "magnetic ground state among collinear orders", "method": {"name": "r²SCAN", "program": "dft", "known_error": "On metals of V to Ni other than oxides and halides in our tests, it told rightly whether a magnet has a net moment or is an antiferromagnet in 82 of 96, made strong magnets' net moments 14% too large on average, and gave moments to 13 of 22 that have no magnetic order. Its competing phases and elements may have used any of our builds. Put on one zero, their energies agreed within 0.13 meV per atom in nine of ten, but about one magnetic run in fifty ended in another state."}, "notes": ["The moments are spins alone, and a site's is that within a sphere whose radius is about 0.4 of its atom's shortest bond.", "A label such as Co1 counts that element's sites, in the structure's order.", "Moments that are too large can reverse the polarisation's sign, as they do in iron.", "r²SCAN puts the magnetic metals Cr, Fe and Co too low in energy beside many of their compounds, so one that has been made can seem unstable, most of all where that element is among its competing phases.", "In our tests r²SCAN made most magnetic metals' net moments too large, a few by over half. A weak moment can be several times too large, and even a large one may not be real."], "caution": "Some of these results are doubtful; see the notes after them.", "values": {"magnetic_order": "ferromagnetic", "kind_of_order_is_decided_in_this_method": false, "net_moment_μB_per_formula_unit": 12.34, "magnetisation_T": 1.13, "site_moments_μB": {"Co1": 1.98, "Co2": 2.0, "Ni1": 0.78, "Ni2": 0.78, "Ni3": 0.71, "Ni4": 0.78}, "spin_polarisation_at_fermi_level_percent": -70, "list_of_orders": [{"order": "parallel spins", "energy_meV_per_magnetic_atom": 0}, {"order": "spins opposed in none of the Co1–Co1 pairs at 2.46 Å, none of the Co1–Ni1 pairs at 2.48 Å, none of the Ni2–Ni4 pairs at 2.48 Å and all of the Ni3–Ni3 pairs at 4.40 Å", "energy_meV_per_magnetic_atom": 0.4}, {"order": "spins opposed in none of the Co1–Co1 pairs at 2.46 Å, none of the Co1–Ni1 pairs at 2.48 Å, all of the Ni2–Ni4 pairs at 2.48 Å and none of the Ni3–Ni3 pairs at 4.40 Å", "energy_meV_per_magnetic_atom": 15.9}]}, "structure": {"cell": {"a": 2.458, "c": 24.39}, "sites": [["Co", "2d", "1/3", "2/3", 0.0833], ["Co", "2d", "1/3", "2/3", 0.3324], ["Ni", "1a", 0, 0, 0], ["Ni", "2c", 0, 0, 0.2495], ["Ni", "2d", "1/3", "2/3", 0.5853], ["Ni", "2d", "1/3", "2/3", 0.8339], ["Cu", "1b", 0, 0, 0.5]], "relaxed_in": "r²SCAN", "starting_structure": "a calculated one from the Alexandria database"}, "ground_state": {"method": "r²SCAN", "program": "dft", "energy_above_hull_meV_per_atom": 29}, "notes_on_the_results": {"notes": ["By their coarse meshes of k-points, the list's energies can be several meV off.", "The polarisation is averaged over about 0.1 eV, and is negative since it favours the minority spin.", "The magnetic order is undecided, since the lowest states are too close to rank with confidence. One of them has opposed spins and no net moment, and the values are for another.", "This is the lowest state found from 44 collinear starts. The list's distances and energies, per Co or Ni atom, are from rougher runs with fewer k-points, on the structure relaxed from parallel spins. With the full k-points, and relaxed only where that promised a gain, the best other state lies 0.7 meV per Co or Ni atom higher. The list leaves out further states, from +17.0 up."]}}